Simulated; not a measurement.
{"formula": "CrB", "space_group": "Cmcm", "property": "electric field gradients and quadrupole couplings", "method": {"name": "r²SCAN", "program": "dft", "known_error": "In our tests on 74 crystals, none a known magnet or with a U, 83 quadrupole couplings lay typically 10% from the measured ones, but small ones can be far off, and in four salts with nearly degenerate d orbitals Fe's Mössbauer splittings were mostly 1.6 to 3 times too large."}, "notes": ["The gradients are for atoms at rest. Vzz is the tensor's principal value of largest size. A coupling is the size of eQVzz/h, for the isotope's tabulated quadrupole moment Q (Stone, IAEA, INDC(NDS)-0833, 2021).", "The gradients are those of the magnetic state, whose order, uneven filling of the orbitals or slight distortion can give a site a gradient or an asymmetry that the structure's symmetry forbids. Where it makes a site's atoms differ, the largest is given. An NQR line leaves out the hyperfine field of that order, which would split it.", "The remaining notes are on the crystal's structure and ground state.", "A real form can lie above another if it is made at high pressure or temperature. DFT can also misrank two forms, as r²SCAN puts rutile above anatase, and hcp Co above bcc.", "r²SCAN puts the magnetic metals Cr, Fe and Co too low in energy beside many of their compounds, so one that has been made can seem unstable, most of all where that element is among its competing phases."], "caution": "Some of these results are doubtful; see the notes after them.", "structure": {"cell": {"a": 2.905, "b": 7.815, "c": 2.912}, "sites": [["Cr", "4c", 0, 0.1453, 0.25], ["B", "4c", 0, 0.4351, 0.25]], "relaxed_in": "r²SCAN", "starting_structure": "a measured one from the Crystallography Open Database"}, "values": {"sites": {"Cr": {"Vzz_1e21_V_per_m2": 1.2, "asymmetry": 0.92, "isotope": "53Cr", "quadrupole_coupling_size_MHz": 4.34, "highest_NQR_line_MHz": 2.46}, "B": {"Vzz_1e21_V_per_m2": 0.03}}}, "ground_state": {"method": "r²SCAN", "program": "dft", "energy_above_hull_meV_per_atom": 7, "magnetic_order": "antiferromagnetic"}, "notes_on_the_results": {"notes": ["By Löwdin's projections, B's p orbital along the axis of Vzz holds 0.91 electrons, and the two across it 0.87 each on average. These counts move charge from anions to cations, so they compare only between sites with like neighbours, and to about 0.03 electron. So small an imbalance says little about the gradient.", "At Cr, a coarser mesh of k-points may change the gradient by up to a quarter, or by 0.04 × 10²¹ V/m² where it is small.", "At B the asymmetry comes out as 0.77, with Vzz at 41° to its shortest bond (to B), and 11B's coupling and highest NQR line as 0.028 and 0.015 MHz. Only Vzz is given as a value, and it shows only that the gradient is near zero, since in a metal so small a one may be mostly the k-mesh's noise.", "Where the asymmetry is near 1, Vzz's sign and axis say little.", "The remaining notes are on the crystal's structure and ground state.", "The crystal lies 7 meV per atom above another structure of this formula, one from the Materials Project in space group I4_1/amd.", "DFT often gives a metal weak moments that the real one lacks, so this one's may not be real."]}, "run_times": {"this_property": ["r²SCAN single point with electric field gradients, 2 runs (8 atoms, spin-polarised): 32 s (2,688 k-points) and 97 s (6,048 k-points) on 16 vCPUs (AMD EPYC).", "r²SCAN single point (8 atoms, 3,456 k-points, spin-polarised): 47 s on 16 vCPUs (AMD EPYC).", "Together these used 47 vCPU-minutes."]}}